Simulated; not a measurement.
{"material": "amorphous SrTiO₃", "defect": "interstitial C", "method": "These results are calculated by density functional theory, in the hybrid HSE06 unless a key names another functional. The film is modelled by 6 periodic cells, with no surface, which were chosen from 8 for a low energy and a wide gap. First the learned potential PET-MAD-S 1.6 quenched them from the melt at about 60 K/ps, with springs to keep hot anions from pairing. r²SCAN then aged each by keeping whichever of over 100 local disturbances lowered it, and r²SCAN+rVV10 relaxed it to zero stress. Plain r²SCAN then relaxed its atoms once more. Each site is a random hollow of a cell. The film only relaxes about the defect, and isn't melted or annealed with it, so an impurity that was there during growth may be bonded otherwise. The search can move the defect by a bond or more, and to another place at each charge. Our plane-wave PAW DFT code relaxed each charge at fixed volume and spin, first in r²SCAN (500 eV) from distorted starts and from the neighbouring charges' structures, and then in HSE06 (450 eV) from the best of those, at Γ. Spin–orbit coupling and zero-point motion are left out. Charged cells have Kumagai and Oba's correction, and vertical levels that of Gake et al., both in our own code, with the film's dielectric constants from perturbation theory in r²SCAN, at Γ in one to three of its cells.", "known_error": "In our tests, mostly on vacancies, H and main-group guests in oxides and nitrides, a site's thermodynamic level in HSE06 moved by 0.05 eV in VASP at the same structures (root mean square), by 0.2 in a cell four times as large, and by 0.2 with 60% more starts, which moved a mean of six sites by 0.1. Most hardly moved, and a few by 1 eV or more. Those starts moved HSE06's vertical levels by 0.4 eV, and formation energies in both HSE06 and r²SCAN by 0.2, apart from two sites in Si₃N₄. Where we compared them, HSE06's gaps of such cells lay from about 1.5 eV under measured ones (SiO₂ and AlN) to about 1 over (Nb₂O₅), so whether a level near an edge is in a real film's gap isn't settled.", "check_against_measurements": "In HSE06, eleven vertical levels in amorphous oxides were 0.9 eV from measured absorption, photoemission and detrapping energies (root mean square), which misses our bar of 0.6, though an absorption also has the attraction that these leave out. The error in a change was 1.2 eV, against 2.1 for predicting none. HSE06's thermodynamic levels in two silicate glasses failed against redox potentials in melts: under 80% of pairs were in order, and changes were worse than predicting none. A melt compensates each charge and these cells don't, and the errors follow the defect's charge, by about 1 eV for each unit.", "definitions": "A level is the Fermi level at which two relaxed charges are equal in energy, whatever barrier lies between them. A vertical level keeps the atoms of its first charge, and has no attraction between electron and hole. Each method's edges are its own highest filled and lowest empty levels of the same cell with nothing added. They can be tail states, and they and the film's own traps can lie on the miscoordinated atoms that a fast quench leaves. U is the level at which a charge gains an electron less that at which it loses one. It is given only at sites where every carrier is on or beside the defect, and the spin on the C changes in both steps with no bond between anions made or broken, so its mean needn't be the difference of the mean levels. A carrier counts as spread if under about half of it lies in a sphere of 15 atoms' volume. So small a cell can't hold a shallow, hydrogen-like state. A state with no unpaired electron is spin-restricted. Each method has its own state of each charge, which is the lowest that it found, except that one with a spread carrier has to be 0.7 eV lower to count, and one with a carrier trapped elsewhere 0.5 eV. Charges that weren't tried can be lower, as the film itself can trap further carriers. A bond is any contact within 0.45 Å of the covalent radii's sum that no third atom bridges at over 80°. Formation energies have the Fermi level at the method's own valence edge, and exchange atoms with graphite. They leave out what the glass itself gained, where undoing the defect shows a gain. If the C held all the change, its formal valence would be the charge. An atom's spin or share is that in its Voronoi cell.", "charges_tried": ["+4", "+3", "+2", "+1", "0", "−1", "−2", "−3", "−4"], "site": "2 of 6", "place_angstrom": [10.01, 5.73, 10.48], "the_host_cells_atoms_by_number_of_bonds_in_r2scan": {"O": {"3": 7, "4": 38, "5": 17, "6": 1}, "Sr": {"6": 3, "7": 11, "8": 7}, "Ti": {"5": 13, "6": 8}}, "structure_before_relaxing_made_from_the_r2scan_host": {"lattice_angstrom": [[11.534, 0.091, -0.098], [0.096, 11.229, 0.126], [-0.103, 0.135, 11.488]], "positions_angstrom": {"O1": [8.38, 7.95, 10.13], "O2": [4.61, 2.37, 6.83], "O3": [7.2, 2.28, 3.67], "O4": [6.76, 10.89, 2.74], "O5": [7.69, 5.24, 9.97], "O6": [11.36, -0.36, 6.58], "O7": [10.7, 9.31, 10.95], "O8": [5.67, 4.85, 3.62], "O9": [4.94, 5.02, 6.46], "O10": [11.54, 4.86, 2.62], "O11": [4.14, 9.87, 1.78], "O12": [8.51, 5.2, 7.33], "O13": [3.15, 4.48, 2.19], "O14": [4.56, 5.57, 9.33], "O15": [10.23, 6.51, 8.68], "O16": [1.41, 1.75, 7.36], "O17": [5.02, 7.64, 6.05], "O18": [3.76, 7.0, 0.78], "O19": [5.46, 4.65, 0.82], "O20": [0.33, 8.1, 3.6], "O21": [6.53, 7.17, 8.21], "O22": [9.81, 6.85, 0.97], "O23": [11.4, 7.83, 6.53], "O24": [1.62, 9.09, 1.48], "O25": [8.96, 10.91, 8.82], "O26": [3.19, 9.41, 5.49], "O27": [11.47, 4.99, 6.57], "O28": [7.62, 8.98, 4.73], "O29": [4.01, 6.8, 3.72], "O30": [1.6, 4.91, 4.54], "O31": [1.08, 2.58, 1.64], "O32": [8.16, 2.4, 9.45], "O33": [10.43, 3.26, 4.6], "O34": [7.47, 1.26, 6.22], "O35": [4.3, 1.91, 1.58], "O36": [8.81, 4.68, 2.22], "O37": [8.95, 0.12, 3.73], "O38": [-1.6, 1.86, 7.68], "O39": [2.69, 11.01, 11.24], "O40": [9.75, 9.31, 2.16], "O41": [7.08, 6.46, 5.16], "O42": [8.62, 1.1, 1.15], "O43": [3.93, 11.09, 7.53], "O44": [9.85, 6.05, 4.87], "O45": [2.6, 3.55, 10.88], "O46": [1.91, 8.58, 10.61], "O47": [6.22, 7.1, 2.01], "O48": [0.29, 2.51, 9.98], "O49": [0.62, 5.16, 0.01], "O50": [7.99, 9.84, 0.37], "O51": [10.23, 3.5, 0.21], "O52": [2.38, 2.31, 4.07], "O53": [5.19, 2.52, 10.67], "O54": [3.86, 8.23, 8.31], "O55": [6.14, 9.72, 6.91], "O56": [5.38, 0.42, 4.87], "O57": [0.51, 10.89, 3.69], "O58": [8.76, 8.02, 7.04], "O59": [0.46, 11.06, 9.52], "O60": [2.68, 6.05, 7.46], "O61": [5.0, 9.24, 10.86], "O62": [0.21, 11.08, 0.99], "O63": [6.3, 0.81, 8.45], "Sr64": [5.18, 9.21, 3.76], "Sr65": [6.05, 3.64, 8.62], "Sr66": [1.92, 0.25, 5.49], "Sr67": [8.41, 7.09, 3.1], "Sr68": [1.54, 6.69, 1.9], "Sr69": [2.83, 1.34, 9.32], "Sr70": [2.33, 0.44, 1.95], "Sr71": [2.2, 6.3, 9.93], "Sr72": [10.47, 1.81, 2.69], "Sr73": [7.65, 3.33, 0.41], "Sr74": [10.14, 9.52, 5.13], "Sr75": [10.64, 9.05, 8.55], "Sr76": [5.95, 6.85, 10.92], "Sr77": [9.91, 0.92, 10.69], "Sr78": [8.11, 4.1, 5.07], "Sr79": [2.45, 3.83, 6.55], "Sr80": [1.92, 7.34, 5.42], "Sr81": [4.8, 2.63, 3.85], "Sr82": [10.02, 4.0, 8.96], "Sr83": [5.58, 0.08, 0.41], "Sr84": [6.84, 9.65, 9.26], "Ti85": [10.31, 6.44, 6.81], "Ti86": [1.03, 10.15, 11.15], "Ti87": [4.27, 9.33, 6.96], "Ti88": [4.43, 6.47, 7.77], "Ti89": [-0.35, 4.73, 4.76], "Ti90": [0.15, 9.56, 2.52], "Ti91": [4.87, 5.97, 2.19], "Ti92": [7.12, 8.12, 6.22], "Ti93": [3.61, 8.89, 0.33], "Ti94": [4.18, 3.4, 11.87], "Ti95": [9.34, 8.48, 0.13], "Ti96": [5.41, 0.78, 6.79], "Ti97": [8.18, 6.44, 8.71], "Ti98": [11.46, 0.96, 7.76], "Ti99": [0.76, 3.48, 11.42], "Ti100": [7.25, 0.69, 4.36], "Ti101": [10.25, 5.04, 1.25], "Ti102": [8.2, 1.19, 8.06], "Ti103": [8.43, 10.74, 2.06], "Ti104": [5.31, 6.03, 5.0], "Ti105": [1.8, 3.7, 3.04], "C106": [10.01, 5.73, 10.48]}}, "gap_in_hse06_ev": 5.0, "gap_in_r2scan_ev": 3.65, "levels": [{"charges": "+4/+3", "above_valence_edge_in_hse06_ev": 3.26, "below_conduction_edge_in_hse06_ev": 1.74, "above_valence_edge_in_r2scan_ev": 2.26}, {"charges": "+3/+2", "above_valence_edge_in_hse06_ev": 1.73, "below_conduction_edge_in_hse06_ev": 3.27, "above_valence_edge_in_r2scan_ev": 0.95}, {"charges": "+2/+1", "above_valence_edge_in_hse06_ev": 4.11, "below_conduction_edge_in_hse06_ev": 0.9, "above_valence_edge_in_r2scan_ev": 2.97}, {"charges": "+1/0", "above_valence_edge_in_hse06_ev": 3.03, "below_conduction_edge_in_hse06_ev": 1.97, "above_valence_edge_in_r2scan_ev": 2.23}, {"charges": "0/−1", "above_valence_edge_in_hse06_ev": 3.74, "below_conduction_edge_in_hse06_ev": 1.26, "above_valence_edge_in_r2scan_ev": 2.87}, {"charges": "−1/−2", "above_valence_edge_in_hse06_ev": 3.72, "below_conduction_edge_in_hse06_ev": 1.28, "above_valence_edge_in_r2scan_ev": 3.14}, {"charges": "−2/−3", "above_valence_edge_in_hse06_ev": 4.39, "below_conduction_edge_in_hse06_ev": 0.61, "above_valence_edge_in_r2scan_ev": 3.45}, {"charges": "−3/−4", "above_valence_edge_in_hse06_ev": 3.13, "below_conduction_edge_in_hse06_ev": 1.87, "above_valence_edge_in_r2scan_ev": 2.39}, {"charges": "+4/+2", "above_valence_edge_in_hse06_ev": 2.5, "below_conduction_edge_in_hse06_ev": 2.51, "above_valence_edge_in_r2scan_ev": 1.61}, {"charges": "+2/0", "above_valence_edge_in_hse06_ev": 3.57, "below_conduction_edge_in_hse06_ev": 1.43, "above_valence_edge_in_r2scan_ev": 2.6}, {"charges": "0/−2", "above_valence_edge_in_hse06_ev": 3.73, "below_conduction_edge_in_hse06_ev": 1.27, "above_valence_edge_in_r2scan_ev": 3.0}, {"charges": "−2/−4", "above_valence_edge_in_hse06_ev": 3.76, "below_conduction_edge_in_hse06_ev": 1.24, "above_valence_edge_in_r2scan_ev": 2.92}], "vertical_levels": [{"from_charge": "+3", "to_charge": "+4", "above_valence_edge_in_hse06_ev": -0.65, "below_conduction_edge_in_hse06_ev": 5.65, "notes_on_hse06": ["Here it lies within the valence band."]}, {"from_charge": "+3", "to_charge": "+2", "above_valence_edge_in_hse06_ev": 3.66, "below_conduction_edge_in_hse06_ev": 1.34}, {"from_charge": "+2", "to_charge": "+3", "above_valence_edge_in_hse06_ev": 0.07, "below_conduction_edge_in_hse06_ev": 4.93}, {"from_charge": "+1", "to_charge": "+2", "above_valence_edge_in_hse06_ev": 1.14, "below_conduction_edge_in_hse06_ev": 3.86}, {"from_charge": "+1", "to_charge": "0", "above_valence_edge_in_hse06_ev": 4.35, "below_conduction_edge_in_hse06_ev": 0.65}, {"from_charge": "0", "to_charge": "+1", "above_valence_edge_in_hse06_ev": 1.51, "below_conduction_edge_in_hse06_ev": 3.49}, {"from_charge": "0", "to_charge": "−1", "above_valence_edge_in_hse06_ev": 4.84, "below_conduction_edge_in_hse06_ev": 0.16}, {"from_charge": "−1", "to_charge": "0", "above_valence_edge_in_hse06_ev": 2.48, "below_conduction_edge_in_hse06_ev": 2.52}, {"from_charge": "−1", "to_charge": "−2", "above_valence_edge_in_hse06_ev": 5.14, "below_conduction_edge_in_hse06_ev": -0.14, "notes_on_hse06": ["Here it lies within the conduction band."]}, {"from_charge": "−2", "to_charge": "−1", "above_valence_edge_in_hse06_ev": 2.21, "below_conduction_edge_in_hse06_ev": 2.79}, {"from_charge": "−2", "to_charge": "−3", "above_valence_edge_in_hse06_ev": 5.67, "below_conduction_edge_in_hse06_ev": -0.66, "notes_on_hse06": ["Here it lies within the conduction band."]}, {"from_charge": "−3", "to_charge": "−2", "above_valence_edge_in_hse06_ev": 1.52, "below_conduction_edge_in_hse06_ev": 3.48}, {"from_charge": "−3", "to_charge": "−4", "above_valence_edge_in_hse06_ev": 4.02, "below_conduction_edge_in_hse06_ev": 0.98}, {"from_charge": "−4", "to_charge": "−3", "above_valence_edge_in_hse06_ev": 2.25, "below_conduction_edge_in_hse06_ev": 2.75}], "u_by_charge_in_hse06_ev": {"+3": -1.53, "+2": 2.37, "+1": -1.08, "0": 0.71, "−1": -0.02, "−2": 0.67, "−3": -1.26}, "states_in_hse06": [{"charge": "+4", "unpaired_electrons": 0, "lowest_of_the_charges_tried_at_fermi_levels": "below 2.50 eV", "formation_energy_in_r2scan_ev": -4.98, "correction_included_in_hse06_ev": 1.8, "bonds_of_the_added_C": "O at 1.24, O at 1.28, O at 1.33 Å", "unpaired_electrons_tried_in_either_method": [0], "starts": {"HSE06": 1, "r²SCAN": 16}, "largest_force_ev_per_angstrom": 0.036, "relaxed_positions_of_atoms_that_moved_over_0.15_angstrom": {"O3": [7.26, 2.4, 3.82], "O5": [7.76, 5.36, 9.87], "O6": [11.23, -0.14, 6.69], "O7": [10.57, 9.67, 11.01], "O8": [5.82, 4.85, 3.36], "O9": [4.75, 4.93, 6.1], "O10": [11.68, 5.02, 2.54], "O11": [4.08, 9.7, 1.8], "O12": [9.11, 5.51, 7.57], "O14": [4.56, 5.43, 9.14], "O15": [10.97, 6.89, 9.66], "O18": [3.78, 6.99, 0.61], "O19": [5.31, 4.52, 0.61], "O20": [0.36, 7.93, 3.69], "O22": [10.23, 6.8, 0.28], "O23": [11.39, 7.98, 6.67], "O24": [1.28, 9.24, 1.46], "O27": [11.57, 5.28, 6.37], "O28": [7.57, 8.83, 4.71], "O29": [4.18, 6.8, 3.51], "O31": [0.98, 2.5, 1.97], "O33": [10.56, 3.45, 4.54], "O35": [4.39, 1.91, 1.81], "O36": [8.96, 4.93, 2.06], "O37": [8.85, 0.04, 3.83], "O38": [-1.73, 2.12, 7.53], "O40": [9.62, 9.13, 2.08], "O41": [7.14, 6.27, 5.28], "O42": [8.69, 1.14, 1.43], "O44": [9.91, 6.26, 4.78], "O45": [2.26, 3.03, 11.13], "O47": [6.35, 6.92, 1.67], "O48": [-0.05, 2.22, 9.78], "O49": [0.59, 5.72, -0.02], "O50": [8.03, 10.09, 0.3], "O51": [10.54, 3.46, 0.25], "O52": [2.42, 2.34, 4.24], "O53": [4.77, 2.28, 10.72], "O54": [3.89, 8.07, 8.24], "O57": [0.36, 10.76, 3.69], "O59": [0.67, 11.01, 9.42], "O62": [0.5, 11.79, 0.57], "Sr65": [5.97, 3.44, 9.08], "Sr66": [1.83, 0.21, 5.63], "Sr67": [8.24, 7.0, 3.17], "Sr68": [1.89, 6.74, 2.14], "Sr69": [2.94, 1.22, 9.25], "Sr70": [2.33, 0.31, 2.08], "Sr71": [2.31, 6.47, 9.79], "Sr72": [10.52, 1.69, 2.98], "Sr73": [7.28, 3.35, 1.57], "Sr74": [10.02, 9.67, 5.38], "Sr75": [10.75, 9.26, 8.57], "Sr76": [5.85, 6.79, 10.73], "Sr77": [9.56, 0.83, 10.79], "Sr78": [8.44, 3.79, 5.65], "Sr80": [1.88, 7.35, 5.6], "Sr81": [4.77, 2.78, 4.17], "Sr82": [9.86, 3.98, 9.23], "Ti85": [10.29, 6.59, 6.55], "Ti86": [1.13, 10.27, 11.04], "Ti88": [4.42, 6.3, 7.59], "Ti89": [-0.24, 4.92, 4.62], "Ti90": [0.0, 9.3, 2.68], "Ti91": [4.96, 5.92, 1.98], "Ti94": [3.95, 3.24, 12.02], "Ti95": [9.25, 8.74, 0.09], "Ti97": [8.14, 6.65, 8.74], "Ti98": [11.39, 1.21, 7.88], "Ti99": [0.56, 2.46, 11.5], "Ti101": [10.47, 4.97, 1.22], "Ti104": [5.38, 5.98, 4.81], "C106": [11.06, 6.64, 10.87]}}, {"charge": "+3", "unpaired_electrons": 1, "carriers": "on or beside the defect", "formation_energy_in_r2scan_ev": -2.71, "correction_included_in_hse06_ev": 0.92, "bonds_of_the_added_C": "O at 1.23, O at 1.23, Sr at 2.97 Å", "atoms_with_most_spin": [{"atom": "C106", "spin": 0.56}, {"atom": "O15", "spin": 0.17, "from_the_added_atom_angstrom": 1.2, "bonds": "C at 1.23, Sr at 2.72, Sr at 2.73 Å"}, {"atom": "O49", "spin": 0.15, "from_the_added_atom_angstrom": 1.2, "bonds": "C at 1.23, Ti at 2.48, Sr at 2.58, Sr at 2.63 Å"}], "other_minima": [{"uncorrected_energy_over_this_in_hse06_ev": 0.09, "unpaired_electrons": 1}], "unpaired_electrons_tried_in_either_method": [1], "starts": {"HSE06": 2, "r²SCAN": 25}, "largest_force_ev_per_angstrom": 0.01, "relaxed_positions_of_atoms_that_moved_over_0.15_angstrom": {"O1": [8.56, 8.0, 10.0], "O2": [4.55, 2.31, 7.02], "O3": [7.2, 2.4, 3.85], "O5": [7.72, 5.31, 9.82], "O6": [11.21, -0.19, 6.68], "O7": [10.66, 9.52, 11.06], "O8": [5.73, 4.81, 3.33], "O9": [4.73, 4.89, 6.06], "O10": [11.62, 5.12, 2.46], "O12": [9.1, 5.46, 7.53], "O13": [3.11, 4.45, 2.03], "O14": [4.61, 5.43, 9.12], "O15": [11.28, 6.61, 9.27], "O17": [5.06, 7.51, 5.94], "O18": [3.76, 7.02, 0.6], "O19": [5.27, 4.53, 0.56], "O20": [0.42, 8.04, 3.75], "O22": [9.66, 6.89, 0.96], "O23": [11.37, 7.99, 6.64], "O24": [1.35, 9.3, 1.47], "O27": [11.59, 5.31, 6.3], "O28": [7.55, 8.79, 4.67], "O29": [4.15, 6.81, 3.5], "O30": [1.65, 5.04, 4.4], "O31": [0.96, 2.54, 1.95], "O33": [10.64, 3.45, 4.53], "O35": [4.42, 1.97, 1.8], "O36": [8.97, 4.62, 2.26], "O37": [8.83, 0.11, 3.87], "O38": [-1.78, 2.07, 7.51], "O41": [7.12, 6.23, 5.25], "O42": [8.62, 1.11, 1.36], "O44": [9.89, 6.28, 4.76], "O45": [2.21, 3.06, 11.1], "O47": [6.3, 6.89, 1.67], "O48": [-0.09, 2.19, 9.76], "O49": [0.59, 5.94, -0.04], "O51": [10.58, 3.6, 0.18], "O52": [2.4, 2.4, 4.21], "O53": [4.73, 2.27, 10.7], "O54": [3.87, 8.03, 8.22], "O59": [0.6, 10.98, 9.44], "O62": [0.45, 11.82, 0.57], "Sr65": [5.96, 3.4, 9.07], "Sr66": [1.81, 0.2, 5.6], "Sr67": [8.26, 6.96, 3.07], "Sr68": [1.83, 6.81, 2.12], "Sr69": [2.9, 1.22, 9.24], "Sr71": [2.43, 6.52, 9.8], "Sr72": [10.47, 1.76, 2.9], "Sr73": [7.16, 3.27, 1.61], "Sr74": [10.0, 9.64, 5.31], "Sr75": [10.74, 9.2, 8.58], "Sr76": [5.88, 6.77, 10.75], "Sr77": [9.57, 0.68, 10.78], "Sr78": [8.48, 3.76, 5.61], "Sr79": [2.26, 3.8, 6.47], "Sr80": [1.88, 7.34, 5.61], "Sr81": [4.74, 2.77, 4.25], "Sr82": [9.78, 3.92, 9.24], "Ti85": [10.3, 6.56, 6.53], "Ti86": [1.1, 10.25, 11.06], "Ti88": [4.43, 6.26, 7.56], "Ti89": [-0.27, 4.97, 4.51], "Ti90": [0.08, 9.41, 2.73], "Ti91": [4.89, 5.91, 1.97], "Ti92": [7.08, 7.99, 6.17], "Ti94": [3.91, 3.26, 11.99], "Ti97": [8.14, 6.61, 8.69], "Ti98": [11.35, 1.16, 7.87], "Ti99": [0.49, 2.51, 11.47], "Ti103": [8.37, 10.75, 2.21], "Ti104": [5.36, 5.96, 4.78], "C106": [11.19, 6.24, 10.44]}}, {"charge": "+2", "unpaired_electrons": 0, "carriers": "on or beside the defect", "lowest_of_the_charges_tried_at_fermi_levels": "above 2.50 eV and below 3.57 eV", "formation_energy_in_r2scan_ev": -1.76, "correction_included_in_hse06_ev": 0.39, "bonds_of_the_added_C": "O at 1.27, O at 1.28, Ti at 2.20, Sr at 2.79 Å", "other_minima": [{"uncorrected_energy_over_this_in_hse06_ev": 0.38, "unpaired_electrons": 0}], "unpaired_electrons_tried_in_either_method": [0, 2], "starts": {"HSE06": 2, "r²SCAN": 46}, "largest_force_ev_per_angstrom": 0.042, "relaxed_positions_of_atoms_that_moved_over_0.15_angstrom": {"O1": [8.55, 7.99, 10.02], "O2": [4.56, 2.31, 7.06], "O3": [7.2, 2.42, 3.84], "O5": [7.69, 5.29, 9.81], "O6": [11.22, -0.23, 6.63], "O7": [10.68, 9.55, 11.04], "O8": [5.75, 4.84, 3.3], "O9": [4.67, 4.88, 6.03], "O10": [11.61, 5.04, 2.4], "O12": [9.06, 5.42, 7.5], "O13": [3.13, 4.48, 2.03], "O14": [4.56, 5.42, 9.09], "O15": [11.1, 6.48, 9.39], "O17": [5.06, 7.5, 5.94], "O18": [3.73, 7.03, 0.59], "O19": [5.26, 4.56, 0.54], "O20": [0.43, 8.11, 3.74], "O22": [9.75, 7.05, 1.08], "O24": [1.4, 9.3, 1.44], "O27": [11.52, 5.19, 6.26], "O28": [7.57, 8.73, 4.65], "O29": [4.13, 6.81, 3.51], "O30": [1.6, 5.06, 4.37], "O31": [1.08, 2.51, 1.9], "O33": [10.54, 3.45, 4.43], "O35": [4.43, 1.98, 1.78], "O36": [8.92, 4.71, 1.95], "O37": [8.83, 0.15, 3.88], "O38": [-1.76, 2.03, 7.5], "O40": [9.81, 9.5, 2.26], "O41": [7.11, 6.19, 5.27], "O42": [8.59, 1.14, 1.34], "O44": [9.9, 6.31, 4.72], "O45": [2.25, 3.09, 11.05], "O46": [1.95, 8.71, 10.53], "O47": [6.24, 6.94, 1.65], "O48": [-0.02, 2.18, 9.71], "O49": [0.59, 5.93, -0.02], "O51": [10.62, 3.42, 0.22], "O52": [2.4, 2.45, 4.22], "O53": [4.77, 2.28, 10.69], "O54": [3.86, 8.03, 8.19], "O55": [6.16, 9.58, 6.84], "O59": [0.6, 10.96, 9.4], "O62": [0.47, 11.79, 0.55], "Sr65": [5.97, 3.42, 9.05], "Sr67": [8.22, 6.85, 3.02], "Sr68": [1.73, 6.8, 2.03], "Sr69": [2.91, 1.25, 9.21], "Sr71": [2.28, 6.49, 9.77], "Sr73": [7.16, 3.29, 1.57], "Sr74": [10.01, 9.56, 5.25], "Sr76": [5.84, 6.76, 10.72], "Sr77": [9.59, 0.69, 10.78], "Sr78": [8.51, 3.67, 5.67], "Sr79": [2.21, 3.8, 6.43], "Sr81": [4.75, 2.79, 4.22], "Sr82": [9.83, 3.92, 9.25], "Ti85": [10.3, 6.5, 6.52], "Ti86": [1.11, 10.25, 11.02], "Ti88": [4.37, 6.26, 7.54], "Ti89": [-0.32, 4.95, 4.43], "Ti90": [0.13, 9.48, 2.69], "Ti91": [4.85, 5.94, 1.96], "Ti92": [7.1, 7.95, 6.16], "Ti93": [3.68, 8.93, 0.2], "Ti94": [3.93, 3.27, 11.96], "Ti98": [11.36, 1.11, 7.82], "Ti99": [0.53, 2.48, 11.43], "Ti101": [10.34, 5.15, 1.01], "Ti103": [8.38, 10.78, 2.2], "Ti104": [5.35, 5.95, 4.78], "C106": [11.0, 6.07, 10.59]}}, {"charge": "+1", "unpaired_electrons": 1, "carriers": "on or beside the defect", "formation_energy_in_r2scan_ev": 1.21, "correction_included_in_hse06_ev": 0.17, "bonds_of_the_added_C": "O at 1.18, Ti at 2.10, Sr at 2.83, Sr at 3.03 Å", "atoms_with_most_spin": [{"atom": "C106", "spin": 0.5}, {"atom": "O5", "spin": 0.18, "from_the_added_atom_angstrom": 1.2, "bonds": "C at 1.18, Ti at 2.45, Sr at 2.57 Å"}, {"atom": "Ti97", "spin": 0.16, "from_the_added_atom_angstrom": 2.1, "bonds": "O at 1.80, O at 1.85, O at 2.02, O at 2.07, C at 2.10, O at 2.13 Å"}], "other_minima": [{"uncorrected_energy_over_this_in_hse06_ev": 0.1, "unpaired_electrons": 1}], "unpaired_electrons_tried_in_either_method": [1], "starts": {"HSE06": 2, "r²SCAN": 39}, "largest_force_ev_per_angstrom": 0.047, "relaxed_positions_of_atoms_that_moved_over_0.15_angstrom": {"O5": [8.1, 4.97, 11.33], "O8": [5.67, 4.83, 3.41], "O9": [4.74, 4.95, 6.15], "O12": [8.18, 5.01, 7.54], "O13": [3.07, 4.61, 2.12], "O14": [4.61, 5.46, 9.13], "O15": [10.27, 6.52, 8.5], "O19": [5.31, 4.7, 0.61], "O23": [11.56, 7.95, 6.47], "O32": [8.26, 2.47, 9.23], "O34": [7.49, 1.1, 6.19], "O35": [4.47, 2.05, 1.69], "O36": [8.86, 4.68, 2.54], "O38": [-1.56, 1.8, 7.47], "O47": [6.22, 7.03, 1.82], "O49": [0.49, 5.15, -0.17], "O51": [10.35, 3.32, 0.57], "O53": [4.93, 2.38, 10.6], "O58": [8.79, 7.85, 6.97], "Sr65": [6.04, 3.44, 8.69], "Sr68": [1.35, 6.75, 1.61], "Sr73": [7.16, 3.27, 1.6], "Sr76": [5.77, 6.95, 10.73], "Sr77": [9.82, 1.14, 10.75], "Sr80": [2.0, 7.34, 5.23], "Sr81": [4.74, 2.69, 4.17], "Sr82": [10.21, 4.0, 8.58], "Ti85": [10.48, 6.61, 6.67], "Ti88": [4.36, 6.35, 7.6], "Ti91": [4.8, 6.03, 2.01], "Ti97": [8.26, 6.54, 8.48], "Ti101": [10.13, 4.95, 1.34], "Ti104": [5.31, 6.0, 4.81], "C106": [8.08, 5.4, 10.23]}}, {"charge": "0", "unpaired_electrons": 0, "carriers": "on or beside the defect", "lowest_of_the_charges_tried_at_fermi_levels": "above 3.57 eV and below 3.73 eV", "formation_energy_in_r2scan_ev": 3.44, "bonds_of_the_added_C": "O at 1.24, Ti at 2.18, Ti at 2.30, Sr at 2.64 Å", "other_minima": [{"uncorrected_energy_over_this_in_hse06_ev": 0.31, "unpaired_electrons": 0}, {"uncorrected_energy_over_this_in_hse06_ev": 0.34, "unpaired_electrons": 2}], "unpaired_electrons_tried_in_either_method": [0, 2], "starts": {"HSE06": 3, "r²SCAN": 48}, "largest_force_ev_per_angstrom": 0.022, "relaxed_positions_of_atoms_that_moved_over_0.15_angstrom": {"O2": [4.54, 2.19, 6.84], "O3": [7.2, 2.34, 3.88], "O5": [7.96, 5.28, 11.55], "O8": [5.78, 4.77, 3.49], "O9": [5.32, 4.87, 6.37], "O10": [11.67, 4.93, 2.03], "O12": [8.8, 5.37, 7.44], "O14": [4.49, 5.39, 9.16], "O15": [10.38, 6.85, 8.69], "O17": [5.19, 7.53, 6.06], "O19": [5.33, 4.66, 0.73], "O20": [0.21, 8.07, 3.5], "O21": [6.61, 6.97, 8.32], "O22": [9.9, 6.99, 0.98], "O23": [11.66, 7.82, 6.59], "O25": [9.02, 11.06, 8.91], "O27": [11.71, 5.06, 7.27], "O29": [4.19, 6.74, 3.78], "O30": [1.19, 4.96, 4.32], "O32": [8.11, 2.61, 9.21], "O33": [10.57, 3.36, 4.44], "O35": [4.45, 1.99, 1.76], "O36": [9.21, 4.85, 2.6], "O38": [-1.59, 1.95, 7.56], "O41": [7.27, 6.43, 5.15], "O42": [8.54, 1.21, 1.31], "O43": [3.92, 10.9, 7.55], "O44": [10.04, 6.1, 4.99], "O45": [2.5, 3.39, 11.04], "O49": [0.37, 5.01, -0.52], "O51": [10.26, 3.25, 0.36], "O53": [4.9, 2.35, 10.66], "O54": [3.76, 7.97, 8.21], "O58": [8.68, 8.21, 7.21], "O60": [2.87, 5.85, 6.96], "Sr65": [5.83, 3.37, 8.7], "Sr68": [1.31, 6.73, 1.14], "Sr71": [1.6, 6.55, 9.01], "Sr72": [10.6, 1.71, 2.69], "Sr73": [7.31, 3.48, 1.77], "Sr75": [10.63, 9.21, 8.49], "Sr76": [5.76, 6.8, 10.79], "Sr77": [9.78, 1.07, 10.8], "Sr78": [8.38, 3.96, 5.5], "Sr79": [1.91, 3.75, 6.3], "Sr80": [1.96, 7.24, 5.04], "Sr81": [4.73, 2.67, 4.21], "Sr82": [10.2, 4.07, 8.98], "Ti85": [10.62, 6.37, 6.85], "Ti87": [4.26, 9.14, 6.96], "Ti88": [4.49, 6.24, 7.62], "Ti89": [-0.72, 4.86, 3.87], "Ti96": [5.37, 0.63, 6.85], "Ti97": [8.39, 6.73, 8.62], "Ti101": [10.06, 5.03, 0.77], "Ti104": [5.56, 5.92, 4.92], "C106": [8.66, 5.53, 10.55]}}, {"charge": "−1", "unpaired_electrons": 1, "carriers": "on or beside the defect", "formation_energy_in_r2scan_ev": 6.3, "correction_included_in_hse06_ev": 0.04, "bonds_of_the_added_C": "O at 1.29, Ti at 2.05, Sr at 2.68 Å", "atoms_with_most_spin": [{"atom": "C106", "spin": 0.47}, {"atom": "Ti97", "spin": 0.29, "from_the_added_atom_angstrom": 2.0, "bonds": "O at 1.87, O at 1.93, O at 1.97, O at 2.04, C at 2.05, O at 2.36 Å"}, {"atom": "O5", "spin": 0.13, "from_the_added_atom_angstrom": 1.3, "bonds": "C at 1.29, Ti at 2.04, Sr at 2.44, Sr at 2.73 Å"}], "unpaired_electrons_tried_in_either_method": [1, 3], "starts": {"HSE06": 1, "r²SCAN": 45}, "largest_force_ev_per_angstrom": 0.022, "relaxed_positions_of_atoms_that_moved_over_0.15_angstrom": {"O1": [8.4, 8.11, 10.18], "O2": [4.53, 2.18, 6.87], "O3": [7.18, 2.35, 3.9], "O5": [7.95, 5.25, 11.61], "O8": [5.77, 4.76, 3.47], "O9": [5.33, 4.84, 6.36], "O10": [11.67, 4.93, 1.99], "O12": [8.85, 5.36, 7.38], "O14": [4.58, 5.39, 9.16], "O15": [10.4, 6.83, 8.71], "O17": [5.2, 7.49, 6.06], "O19": [5.32, 4.66, 0.73], "O20": [0.27, 8.07, 3.46], "O21": [6.69, 7.08, 8.32], "O22": [9.91, 7.01, 0.95], "O23": [11.69, 7.8, 6.62], "O25": [9.0, 11.02, 8.92], "O26": [3.28, 9.27, 5.44], "O27": [11.67, 5.05, 7.24], "O29": [4.18, 6.73, 3.79], "O30": [1.19, 4.98, 4.29], "O32": [8.13, 2.53, 9.24], "O33": [10.56, 3.39, 4.42], "O35": [4.45, 2.0, 1.76], "O36": [9.2, 4.86, 2.56], "O41": [7.29, 6.39, 5.13], "O42": [8.58, 1.21, 1.33], "O43": [3.92, 10.87, 7.53], "O44": [10.07, 6.16, 4.92], "O45": [2.48, 3.47, 11.05], "O49": [0.29, 5.03, -0.54], "O50": [8.01, 10.0, 0.42], "O51": [10.27, 3.25, 0.36], "O52": [2.31, 2.44, 4.12], "O53": [4.86, 2.35, 10.65], "O54": [3.75, 7.95, 8.18], "O58": [8.8, 8.21, 7.06], "O60": [2.88, 5.8, 6.99], "Sr65": [5.87, 3.36, 8.72], "Sr68": [1.24, 6.77, 1.11], "Sr69": [2.7, 1.44, 9.39], "Sr71": [1.52, 6.59, 8.94], "Sr72": [10.62, 1.71, 2.7], "Sr73": [7.31, 3.47, 1.77], "Sr75": [10.58, 9.19, 8.51], "Sr76": [5.82, 6.77, 10.81], "Sr77": [9.79, 1.07, 10.8], "Sr78": [8.37, 4.0, 5.48], "Sr79": [1.84, 3.74, 6.27], "Sr80": [1.95, 7.23, 5.05], "Sr81": [4.72, 2.69, 4.22], "Sr82": [10.18, 4.02, 8.95], "Ti85": [10.56, 6.37, 6.84], "Ti87": [4.29, 9.12, 6.93], "Ti88": [4.5, 6.23, 7.61], "Ti89": [-0.73, 4.89, 3.82], "Ti96": [5.36, 0.63, 6.85], "Ti97": [8.44, 6.63, 8.78], "Ti101": [10.01, 5.06, 0.67], "Ti104": [5.56, 5.91, 4.92], "C106": [8.5, 5.46, 10.46]}}, {"charge": "−2", "unpaired_electrons": 0, "carriers": "on or beside the defect", "lowest_of_the_charges_tried_at_fermi_levels": "above 3.73 eV and below 3.76 eV", "formation_energy_in_r2scan_ev": 9.44, "correction_included_in_hse06_ev": 0.15, "bonds_of_the_added_C": "O at 1.37, Ti at 1.93, Ti at 2.29, Sr at 2.80 Å", "other_minima": [{"uncorrected_energy_over_this_in_hse06_ev": 0.33, "unpaired_electrons": 0}], "unpaired_electrons_tried_in_either_method": [0, 2], "starts": {"HSE06": 2, "r²SCAN": 40}, "largest_force_ev_per_angstrom": 0.022, "relaxed_positions_of_atoms_that_moved_over_0.15_angstrom": {"O1": [8.1, 7.83, 10.25], "O2": [4.48, 2.38, 7.02], "O3": [7.17, 2.43, 3.74], "O4": [6.76, 11.05, 2.85], "O5": [7.56, 5.14, 9.88], "O6": [11.33, -0.16, 6.53], "O7": [10.71, 9.34, 10.7], "O12": [8.85, 5.32, 7.42], "O15": [11.32, 5.96, 8.63], "O22": [10.32, 6.84, 0.95], "O27": [11.66, 5.05, 6.38], "O30": [1.66, 4.97, 4.4], "O34": [7.33, 1.53, 6.33], "O36": [8.82, 4.86, 2.04], "O37": [8.91, 0.28, 4.08], "O40": [9.72, 9.53, 2.44], "O42": [8.85, 1.23, 1.4], "O45": [2.66, 3.29, 10.92], "O49": [0.81, 5.03, 0.02], "O50": [7.85, 10.37, 0.38], "O53": [5.29, 2.5, 10.88], "O56": [5.34, 0.51, 4.98], "O60": [2.76, 6.11, 7.32], "Sr65": [5.92, 3.55, 8.8], "Sr67": [8.5, 7.16, 2.98], "Sr71": [2.03, 6.35, 9.71], "Sr72": [10.57, 1.71, 2.95], "Sr75": [10.73, 9.35, 8.3], "Sr77": [9.71, 0.64, 10.78], "Sr78": [8.16, 4.12, 5.27], "Sr82": [9.94, 3.94, 9.15], "Ti85": [10.45, 6.45, 6.92], "Ti95": [9.94, 7.59, -0.69], "Ti98": [11.45, 1.12, 7.77], "Ti100": [7.24, 0.84, 4.41], "C106": [10.36, 6.73, 9.23]}}, {"charge": "−3", "unpaired_electrons": 1, "carriers": "on or beside the defect", "formation_energy_in_r2scan_ev": 12.89, "correction_included_in_hse06_ev": 0.46, "bonds_of_the_added_C": "Ti at 2.00, Ti at 2.19, Ti at 2.29, Sr at 2.74, Sr at 2.79, Sr at 2.90 Å", "atoms_with_most_spin": [{"atom": "C106", "spin": 0.75}], "unpaired_electrons_tried_in_either_method": [1], "starts": {"HSE06": 1, "r²SCAN": 30}, "largest_force_ev_per_angstrom": 0.04, "relaxed_positions_of_atoms_that_moved_over_0.15_angstrom": {"O1": [8.2, 7.82, 10.22], "O2": [4.51, 2.38, 6.98], "O3": [7.14, 2.42, 3.83], "O4": [6.8, 11.0, 2.87], "O5": [7.55, 5.25, 9.7], "O6": [11.29, -0.18, 6.62], "O7": [10.86, 8.92, 10.82], "O9": [5.1, 5.05, 6.44], "O10": [11.84, 5.2, 2.89], "O12": [8.85, 5.32, 7.32], "O13": [3.07, 4.37, 2.06], "O14": [4.52, 5.68, 9.23], "O15": [13.68, 4.03, 9.35], "O17": [5.19, 7.69, 5.91], "O18": [3.87, 7.06, 0.94], "O20": [0.31, 8.0, 3.48], "O21": [6.55, 7.23, 8.06], "O22": [10.11, 6.41, 0.94], "O23": [11.55, 7.96, 6.59], "O27": [11.75, 5.21, 6.68], "O28": [7.68, 8.86, 4.64], "O30": [1.84, 4.46, 4.73], "O31": [0.29, 2.94, 1.84], "O32": [7.99, 2.37, 9.43], "O33": [10.67, 3.34, 4.85], "O34": [7.29, 1.45, 6.35], "O35": [4.82, 2.0, 1.84], "O36": [9.17, 4.5, 2.64], "O37": [8.87, 0.22, 4.29], "O39": [2.68, 10.8, 11.15], "O40": [9.74, 9.46, 2.46], "O41": [7.23, 6.38, 5.13], "O42": [8.93, 1.18, 1.64], "O44": [10.09, 6.14, 4.98], "O45": [2.4, 2.48, 11.74], "O46": [1.99, 8.39, 10.68], "O47": [6.4, 6.91, 1.98], "O48": [-0.01, 2.33, 9.95], "O49": [0.6, 4.92, -0.11], "O50": [7.91, 10.46, 0.37], "O51": [9.58, 3.59, 0.18], "O52": [2.23, 2.03, 3.69], "O53": [4.82, 2.4, 10.68], "O54": [4.04, 8.33, 8.24], "O57": [0.58, 10.73, 3.72], "O60": [2.85, 6.29, 7.17], "O62": [0.16, 10.88, 0.9], "O63": [6.2, 0.72, 8.53], "Sr65": [5.88, 3.57, 8.91], "Sr67": [8.73, 7.0, 3.0], "Sr68": [1.47, 6.65, 1.48], "Sr69": [2.95, 1.19, 9.32], "Sr70": [2.25, 0.44, 1.78], "Sr71": [1.76, 6.43, 9.34], "Sr72": [10.6, 1.57, 3.3], "Sr73": [7.48, 3.27, 1.54], "Sr75": [10.63, 9.32, 8.38], "Sr77": [9.72, 1.0, 10.92], "Sr78": [8.35, 4.11, 5.23], "Sr79": [2.47, 3.92, 7.0], "Sr80": [2.01, 7.34, 5.17], "Sr81": [4.6, 2.72, 4.17], "Sr82": [9.75, 3.97, 9.22], "Ti85": [10.49, 6.51, 6.86], "Ti86": [0.98, 9.98, 11.1], "Ti87": [4.39, 9.35, 6.85], "Ti88": [4.57, 6.55, 7.7], "Ti89": [-0.08, 4.78, 4.86], "Ti94": [4.12, 3.25, 12.12], "Ti95": [9.99, 7.29, -0.67], "Ti98": [11.42, 1.09, 7.89], "Ti99": [1.12, 3.44, 10.81], "Ti101": [10.48, 4.5, 1.37], "Ti104": [5.47, 6.0, 4.95], "Ti105": [1.68, 3.65, 2.96], "C106": [10.4, 6.67, 9.04]}}, {"charge": "−4", "unpaired_electrons": 0, "carriers": "on or beside the defect", "lowest_of_the_charges_tried_at_fermi_levels": "above 3.76 eV", "formation_energy_in_r2scan_ev": 15.28, "correction_included_in_hse06_ev": 1.07, "bonds_of_the_added_C": "Ti at 1.93, Ti at 2.07, Ti at 2.21, Sr at 2.75, Sr at 2.75, Sr at 2.86 Å", "unpaired_electrons_tried_in_either_method": [0, 2], "starts": {"HSE06": 1, "r²SCAN": 44}, "largest_force_ev_per_angstrom": 0.024, "relaxed_positions_of_atoms_that_moved_over_0.15_angstrom": {"O1": [8.17, 7.81, 10.25], "O2": [4.52, 2.39, 6.96], "O3": [7.15, 2.42, 3.82], "O4": [6.79, 11.01, 2.86], "O5": [7.51, 5.24, 9.69], "O6": [11.28, -0.16, 6.6], "O7": [10.88, 8.95, 10.8], "O9": [5.1, 5.07, 6.47], "O10": [11.84, 5.2, 2.9], "O12": [8.81, 5.35, 7.3], "O13": [3.08, 4.35, 2.07], "O14": [4.53, 5.69, 9.25], "O15": [13.7, 4.02, 9.34], "O17": [5.17, 7.7, 5.92], "O18": [3.87, 7.06, 0.97], "O20": [0.3, 8.01, 3.48], "O21": [6.54, 7.26, 8.07], "O22": [10.17, 6.39, 0.91], "O23": [11.56, 7.96, 6.61], "O27": [11.76, 5.2, 6.7], "O28": [7.64, 8.88, 4.61], "O30": [1.85, 4.48, 4.73], "O31": [0.3, 2.94, 1.87], "O32": [7.97, 2.37, 9.44], "O33": [10.64, 3.36, 4.86], "O34": [7.28, 1.43, 6.35], "O35": [4.82, 1.99, 1.84], "O36": [9.15, 4.52, 2.63], "O37": [8.86, 0.2, 4.28], "O39": [2.68, 10.78, 11.14], "O40": [9.73, 9.46, 2.45], "O42": [8.94, 1.19, 1.64], "O44": [10.08, 6.14, 4.99], "O45": [2.41, 2.47, 11.73], "O46": [2.0, 8.37, 10.69], "O47": [6.4, 6.9, 2.0], "O48": [-0.01, 2.34, 9.94], "O49": [0.67, 4.91, -0.09], "O50": [7.9, 10.48, 0.37], "O51": [9.6, 3.57, 0.18], "O52": [2.23, 2.03, 3.71], "O53": [4.83, 2.41, 10.69], "O54": [4.03, 8.36, 8.25], "O57": [0.57, 10.74, 3.7], "O60": [2.85, 6.31, 7.2], "O62": [0.16, 10.9, 0.89], "O63": [6.18, 0.72, 8.53], "Sr65": [5.87, 3.59, 8.89], "Sr67": [8.77, 7.0, 2.98], "Sr68": [1.45, 6.65, 1.48], "Sr69": [2.94, 1.18, 9.32], "Sr70": [2.24, 0.44, 1.77], "Sr71": [1.65, 6.42, 9.32], "Sr72": [10.59, 1.59, 3.32], "Sr73": [7.5, 3.27, 1.52], "Sr75": [10.61, 9.32, 8.38], "Sr77": [9.73, 1.02, 10.92], "Sr78": [8.34, 4.16, 5.21], "Sr79": [2.48, 3.93, 7.0], "Sr80": [1.97, 7.34, 5.2], "Sr81": [4.59, 2.72, 4.16], "Sr82": [9.75, 4.0, 9.22], "Ti85": [10.49, 6.51, 6.97], "Ti86": [0.95, 9.96, 11.09], "Ti87": [4.37, 9.36, 6.84], "Ti88": [4.57, 6.58, 7.74], "Ti89": [-0.1, 4.8, 4.9], "Ti94": [4.12, 3.25, 12.13], "Ti95": [9.99, 7.29, -0.74], "Ti98": [11.42, 1.1, 7.88], "Ti99": [1.14, 3.44, 10.8], "Ti101": [10.49, 4.52, 1.37], "C106": [10.34, 6.67, 9.03]}}]}